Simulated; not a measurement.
{"material": "In₀.₁₈₇₅Al₀.₈₁₂₅As₀.₆₂₅P₀.₃₇₅/Cd₀.₃₁₂₅Mg₀.₆₈₇₅S on Ge(110)", "family": "junctions between semiconductors of different families", "design": {"substrate": "Ge", "face": "110", "first": "In0.1875Al0.8125As0.625P0.375", "second": "Cd0.3125Mg0.6875S"}, "junction": "In₀.₁₈₇₅Al₀.₈₁₂₅As₀.₆₂₅P₀.₃₇₅/Cd₀.₃₁₂₅Mg₀.₆₈₇₅S on Ge(110)", "substrate": "Ge", "face": "110", "method": "VASP. Each layer is strained to the substrate's lattice and relaxed in r²SCAN+rVV10. Its band edges are HSE06's, plus the shift that spin–orbit coupling gives the valence edge in r²SCAN. A superlattice of the two, relaxed in r²SCAN, lines them up. An alloy's conduction edge is the centre of its lowest unfolded valley. Its valence edge comes from the centre of its cell's three top levels, split again by the standard three-band formula, with its parents' calculated splitting under this strain and the cell's own strength of spin–orbit coupling.", "check_against_measurements": {"summary": "Against 14 measured junctions between families, the barrier for holes missed by 0.38 eV on average and by up to 0.75. Ten have germanium or its tin alloy as one side, six of them from one laboratory, and all ten steps came out too large in size. Only two join a III–V to a II–VI, and both came out about 0.2 eV too small. The other two, with silicon and copper chloride, came out 0.6 eV too small, and silicon-rich layers were left out of these rules after that was seen. Ten were measured on (001), where the offset depends on the interface's make-up, and all were calculated on (110). Barriers for electrons missed by 0.34 on average, their changes were no better than predicting none, and the gaps weren't scored.", "properties": {"barrier for holes": {"bar": "missed, with values 0.38 eV off on average against a bar of 0.34, though its error in a change is 0.17 where predicting no change has 0.49", "least_change_taken_as_resolved": "0.65 eV"}}, "failed": {"barrier for electrons": "an error in a change of 0.34 eV, against a bar of 0.17 and 0.33 for predicting no change"}}, "limits": "The atoms are at rest and the interfaces abrupt. Each layer is taken as coherent and uniform, whether or not it could be grown so. This method's gaps are mostly too small, by up to about 0.3 eV in cubic III–V compounds, 0.5 in cubic II–VI ones and 0.9 in ZnO, so it can close a narrow gap that is really open. Real interfaces between families mix and dope each other, which is left out. Against the centre of the top levels in cells of 256 atoms, in r²SCAN without spin–orbit coupling, an alloy's valence edge was mostly within 0.04 eV, but up to 0.12 too low in alloys of very unlike anions, whose highest, partly localised level lay up to 0.18 above it. The small cell also mixes the valleys, so the conduction edge can lie 0.3 eV above the cell's lowest level, and is then uncertain by about 0.1.", "definition": "A barrier is the step in energy that a carrier meets in passing from the first layer into the second, as the mean of the superlattice's two interfaces. For electrons it is the second layer's conduction edge less the first's, and for holes the first layer's valence edge less the second's.", "barriers_eV": {"HSE06": {"electrons": -0.17, "holes": 1.635}, "HSE06 with spin–orbit coupling": {"electrons": -0.17, "holes": 1.696}}, "alignment_as_calculated": "of type II, with electrons in the second layer and holes in the first, whose edges lie 1.83 eV apart, though its smaller barrier is near enough to zero for the method's error to change the type", "first_layer": {"material": "In0.1875Al0.8125As0.625P0.375", "cell": "one special quasirandom structure of 32 atoms", "unstrained_a_by_Vegards_law_A": 5.669, "mean_strain_in_plane_percent": -0.34, "strain_along_growth_axis_percent": -0.03, "mean_tensile_stress_in_plane_GPa": -0.5, "mean_bond_lengths_A": {"Al–As": 2.448, "Al–P": 2.381, "In–As": 2.59, "In–P": 2.537}, "band_gap_eV": {"HSE06": 2.067, "HSE06 with spin–orbit coupling": 1.998}, "HSE06_valleys_above_conduction_edge_eV": {"X": [0.02, 0.02, 0.0], "Δ": [0.15, 0.15, 0.11], "Γ": [0.64], "L": [0.74, 0.74, 0.71, 0.71]}, "splitting_of_top_two_valence_bands_from_its_parents_under_this_strain_eV": 0.028, "small_cells_own_highest_level_above_the_valence_edge_eV": 0.054, "structure_before_relaxing": {"cell_A": [[7.99, 0.0, 0.0], [0.0, 11.3, 0.0], [0.0, 0.0, 8.033]], "symbols": ["In", "As", "Al", "P", "In", "As", "Al", "As", "In", "As", "Al", "P", "Al", "P", "Al", "P", "Al", "As", "Al", "As", "Al", "As", "Al", "As", "Al", "As", "Al", "P", "Al", "P", "Al", "As"], "positions_A": [[0.0, 0.0, 1.004], [0.0, 1.412, 3.012], [1.998, 2.825, 3.012], [1.998, 4.238, 1.004], [0.0, 0.0, 5.021], [0.0, 1.412, 7.029], [1.998, 2.825, 7.029], [1.998, 4.238, 5.021], [0.0, 5.65, 1.004], [0.0, 7.062, 3.012], [1.998, 8.475, 3.012], [1.998, 9.888, 1.004], [0.0, 5.65, 5.021], [0.0, 7.062, 7.029], [1.998, 8.475, 7.029], [1.998, 9.888, 5.021], [3.995, 0.0, 1.004], [3.995, 1.412, 3.012], [5.993, 2.825, 3.012], [5.993, 4.238, 1.004], [3.995, 0.0, 5.021], [3.995, 1.412, 7.029], [5.993, 2.825, 7.029], [5.993, 4.238, 5.021], [3.995, 5.65, 1.004], [3.995, 7.062, 3.012], [5.993, 8.475, 3.012], [5.993, 9.888, 1.004], [3.995, 5.65, 5.021], [3.995, 7.062, 7.029], [5.993, 8.475, 7.029], [5.993, 9.888, 5.021]]}, "structure_after_relaxing": {"cell_A": [[7.99, 0.0, 0.0], [0.0, 11.3, 0.0], [0.0, 0.0, 8.014]], "symbols": ["In", "As", "Al", "P", "In", "As", "Al", "As", "In", "As", "Al", "P", "Al", "P", "Al", "P", "Al", "As", "Al", "As", "Al", "As", "Al", "As", "Al", "As", "Al", "P", "Al", "P", "Al", "As"], "positions_A": [[-0.0, -0.085, 0.996], [0.013, 1.567, 2.987], [2.051, 2.893, 2.974], [2.11, 4.201, 0.991], [0.048, -0.036, 5.013], [0.013, 1.565, 7.03], [2.05, 2.876, 7.047], [2.009, 4.283, 5.024], [0.044, 5.666, 0.964], [0.013, 7.172, 3.087], [2.048, 8.518, 3.013], [2.094, 9.775, 0.985], [0.004, 5.72, 5.056], [0.012, 7.174, 6.935], [2.04, 8.45, 7.0], [2.107, 9.793, 5.022], [3.992, -0.093, 0.993], [3.98, 1.36, 3.0], [5.941, 2.849, 3.025], [5.883, 4.201, 0.993], [3.947, -0.04, 5.015], [3.98, 1.361, 7.017], [5.942, 2.831, 6.998], [5.983, 4.289, 5.025], [3.949, 5.665, 0.954], [3.981, 7.032, 2.99], [5.945, 8.476, 2.966], [5.895, 9.776, 0.982], [3.992, 5.709, 5.056], [3.981, 7.047, 7.026], [5.952, 8.407, 7.043], [5.887, 9.799, 5.022]]}}, "second_layer": {"material": "Cd0.3125Mg0.6875S", "cell": "one special quasirandom structure of 32 atoms", "unstrained_a_by_Vegards_law_A": 5.714, "mean_strain_in_plane_percent": -1.12, "strain_along_growth_axis_percent": 1.22, "mean_tensile_stress_in_plane_GPa": -0.9, "mean_bond_lengths_A": {"Cd–S": 2.526, "Mg–S": 2.44}, "band_gap_eV": {"HSE06": 3.532, "HSE06 with spin–orbit coupling": 3.523}, "HSE06_valleys_above_conduction_edge_eV": {"Γ": [0.0], "X": [1.05, 1.05, 1.0], "Δ": [1.22, 1.22, 1.17], "L": [1.82, 1.8, 1.65, 1.66]}, "splitting_of_top_two_valence_bands_from_its_parents_under_this_strain_eV": 0.048, "small_cells_own_highest_level_above_the_valence_edge_eV": 0.022, "structure_before_relaxing": {"cell_A": [[7.99, 0.0, 0.0], [0.0, 11.3, 0.0], [0.0, 0.0, 8.136]], "symbols": ["Cd", "S", "Mg", "S", "Cd", "S", "Cd", "S", "Mg", "S", "Cd", "S", "Mg", "S", "Mg", "S", "Cd", "S", "Mg", "S", "Mg", "S", "Mg", "S", "Mg", "S", "Mg", "S", "Mg", "S", "Mg", "S"], "positions_A": [[0.0, 0.0, 1.017], [0.0, 1.412, 3.051], [1.998, 2.825, 3.051], [1.998, 4.238, 1.017], [0.0, 0.0, 5.085], [0.0, 1.412, 7.119], [1.998, 2.825, 7.119], [1.998, 4.238, 5.085], [0.0, 5.65, 1.017], [0.0, 7.062, 3.051], [1.998, 8.475, 3.051], [1.998, 9.888, 1.017], [0.0, 5.65, 5.085], [0.0, 7.062, 7.119], [1.998, 8.475, 7.119], [1.998, 9.888, 5.085], [3.995, 0.0, 1.017], [3.995, 1.412, 3.051], [5.993, 2.825, 3.051], [5.993, 4.238, 1.017], [3.995, 0.0, 5.085], [3.995, 1.412, 7.119], [5.993, 2.825, 7.119], [5.993, 4.238, 5.085], [3.995, 5.65, 1.017], [3.995, 7.062, 3.051], [5.993, 8.475, 3.051], [5.993, 9.888, 1.017], [3.995, 5.65, 5.085], [3.995, 7.062, 7.119], [5.993, 8.475, 7.119], [5.993, 9.888, 5.085]]}, "structure_after_relaxing": {"cell_A": [[7.99, 0.0, 0.0], [0.0, 11.3, 0.0], [0.0, 0.0, 8.179]], "symbols": ["Cd", "S", "Mg", "S", "Cd", "S", "Cd", "S", "Mg", "S", "Cd", "S", "Mg", "S", "Mg", "S", "Cd", "S", "Mg", "S", "Mg", "S", "Mg", "S", "Mg", "S", "Mg", "S", "Mg", "S", "Mg", "S"], "positions_A": [[-0.021, 0.01, 1.025], [-0.014, 1.495, 3.066], [2.0, 2.854, 3.067], [2.001, 4.282, 1.082], [-0.045, -0.016, 5.098], [-0.061, 1.46, 7.147], [2.016, 2.888, 7.144], [1.999, 4.296, 5.038], [-0.002, 5.673, 1.021], [-0.058, 6.994, 3.071], [2.014, 8.439, 3.091], [2.006, 9.818, 0.975], [-0.004, 5.672, 5.114], [0.001, 7.032, 7.152], [1.998, 8.441, 7.156], [2.047, 9.87, 5.178], [4.02, 0.036, 1.037], [4.006, 1.462, 3.131], [5.99, 2.906, 3.068], [5.994, 4.246, 1.016], [3.997, 0.022, 5.111], [4.072, 1.42, 7.101], [5.992, 2.906, 7.155], [5.999, 4.251, 5.117], [4.003, 5.666, 1.017], [4.067, 6.973, 3.066], [5.991, 8.445, 3.069], [5.988, 9.748, 1.024], [4.006, 5.664, 5.115], [3.989, 7.019, 7.155], [5.986, 8.437, 7.152], [5.906, 9.791, 5.106]]}}, "superlattice_before_relaxing": {"cell_A": [[7.99, 0.0, 0.0], [0.0, 11.3, 0.0], [0.0, 0.0, 32.387]], "symbols": ["In", "As", "Al", "P", "In", "As", "Al", "As", "In", "As", "Al", "P", "Al", "P", "Al", "P", "Al", "As", "Al", "As", "Al", "As", "Al", "As", "Al", "As", "Al", "P", "Al", "P", "Al", "As", "In", "As", "Al", "P", "In", "As", "Al", "As", "In", "As", "Al", "P", "Al", "P", "Al", "P", "Al", "As", "Al", "As", "Al", "As", "Al", "As", "Al", "As", "Al", "P", "Al", "P", "Al", "As", "Cd", "S", "Mg", "S", "Cd", "S", "Cd", "S", "Mg", "S", "Cd", "S", "Mg", "S", "Mg", "S", "Cd", "S", "Mg", "S", "Mg", "S", "Mg", "S", "Mg", "S", "Mg", "S", "Mg", "S", "Mg", "S", "Cd", "S", "Mg", "S", "Cd", "S", "Cd", "S", "Mg", "S", "Cd", "S", "Mg", "S", "Mg", "S", "Cd", "S", "Mg", "S", "Mg", "S", "Mg", "S", "Mg", "S", "Mg", "S", "Mg", "S", "Mg", "S"], "positions_A": [[7.99, 11.215, 0.996], [0.013, 1.567, 2.987], [2.051, 2.893, 2.974], [2.11, 4.201, 0.991], [0.048, 11.264, 5.013], [0.013, 1.565, 7.03], [2.05, 2.876, 7.047], [2.009, 4.283, 5.024], [0.044, 5.666, 0.964], [0.013, 7.172, 3.087], [2.048, 8.518, 3.013], [2.094, 9.775, 0.985], [0.004, 5.72, 5.056], [0.012, 7.174, 6.935], [2.04, 8.45, 7.0], [2.107, 9.793, 5.022], [3.992, 11.207, 0.993], [3.98, 1.36, 3.0], [5.941, 2.849, 3.025], [5.883, 4.201, 0.993], [3.947, 11.26, 5.015], [3.98, 1.361, 7.017], [5.942, 2.831, 6.998], [5.983, 4.289, 5.025], [3.949, 5.665, 0.954], [3.981, 7.032, 2.99], [5.945, 8.476, 2.966], [5.895, 9.776, 0.982], [3.992, 5.709, 5.056], [3.981, 7.047, 7.026], [5.952, 8.407, 7.043], [5.887, 9.799, 5.022], [7.99, 11.215, 9.011], [0.013, 1.567, 11.002], [2.051, 2.893, 10.988], [2.11, 4.201, 9.005], [0.048, 11.264, 13.027], [0.013, 1.565, 15.044], [2.05, 2.876, 15.061], [2.009, 4.283, 13.038], [0.044, 5.666, 8.979], [0.013, 7.172, 11.102], [2.048, 8.518, 11.028], [2.094, 9.775, 8.999], [0.004, 5.72, 13.071], [0.012, 7.174, 14.95], [2.04, 8.45, 15.015], [2.107, 9.793, 13.037], [3.992, 11.207, 9.008], [3.98, 1.36, 11.015], [5.941, 2.849, 11.039], [5.883, 4.201, 9.007], [3.947, 11.26, 13.03], [3.98, 1.361, 15.032], [5.942, 2.831, 15.013], [5.983, 4.289, 13.039], [3.949, 5.665, 8.969], [3.981, 7.032, 11.005], [5.945, 8.476, 10.981], [5.895, 9.776, 8.997], [3.992, 5.709, 13.071], [3.981, 7.047, 15.041], [5.952, 8.407, 15.058], [5.887, 9.799, 13.036], [7.969, 0.01, 17.054], [7.977, 1.495, 19.095], [2.0, 2.854, 19.096], [2.001, 4.282, 17.111], [7.945, 11.284, 21.127], [7.93, 1.46, 23.176], [2.016, 2.888, 23.173], [1.999, 4.296, 21.067], [7.988, 5.673, 17.05], [7.932, 6.994, 19.1], [2.014, 8.439, 19.12], [2.006, 9.818, 17.004], [7.987, 5.672, 21.143], [0.001, 7.032, 23.181], [1.998, 8.441, 23.185], [2.047, 9.87, 21.207], [4.02, 0.036, 17.066], [4.006, 1.462, 19.16], [5.99, 2.906, 19.097], [5.994, 4.246, 17.045], [3.997, 0.022, 21.14], [4.072, 1.42, 23.13], [5.992, 2.906, 23.184], [5.999, 4.251, 21.146], [4.003, 5.666, 17.046], [4.067, 6.973, 19.095], [5.991, 8.445, 19.098], [5.988, 9.748, 17.053], [4.006, 5.664, 21.144], [3.989, 7.019, 23.184], [5.986, 8.437, 23.181], [5.906, 9.791, 21.135], [7.969, 0.01, 25.233], [7.977, 1.495, 27.275], [2.0, 2.854, 27.275], [2.001, 4.282, 25.29], [7.945, 11.284, 29.306], [7.93, 1.46, 31.356], [2.016, 2.888, 31.352], [1.999, 4.296, 29.246], [7.988, 5.673, 25.229], [7.932, 6.994, 27.279], [2.014, 8.439, 27.299], [2.006, 9.818, 25.183], [7.987, 5.672, 29.322], [0.001, 7.032, 31.361], [1.998, 8.441, 31.364], [2.047, 9.87, 29.387], [4.02, 0.036, 25.246], [4.006, 1.462, 27.339], [5.99, 2.906, 27.276], [5.994, 4.246, 25.225], [3.997, 0.022, 29.319], [4.072, 1.42, 31.309], [5.992, 2.906, 31.364], [5.999, 4.251, 29.325], [4.003, 5.666, 25.226], [4.067, 6.973, 27.275], [5.991, 8.445, 27.278], [5.988, 9.748, 25.232], [4.006, 5.664, 29.323], [3.989, 7.019, 31.364], [5.986, 8.437, 31.36], [5.906, 9.791, 29.315]]}, "superlattice_after_relaxing": {"cell_A": [[7.99, 0.0, 0.0], [0.0, 11.3, 0.0], [0.0, 0.0, 32.387]], "symbols": ["In", "As", "Al", "P", "In", "As", "Al", "As", "In", "As", "Al", "P", "Al", "P", "Al", "P", "Al", "As", "Al", "As", "Al", "As", "Al", "As", "Al", "As", "Al", "P", "Al", "P", "Al", "As", "In", "As", "Al", "P", "In", "As", "Al", "As", "In", "As", "Al", "P", "Al", "P", "Al", "P", "Al", "As", "Al", "As", "Al", "As", "Al", "As", "Al", "As", "Al", "P", "Al", "P", "Al", "As", "Cd", "S", "Mg", "S", "Cd", "S", "Cd", "S", "Mg", "S", "Cd", "S", "Mg", "S", "Mg", "S", "Cd", "S", "Mg", "S", "Mg", "S", "Mg", "S", "Mg", "S", "Mg", "S", "Mg", "S", "Mg", "S", "Cd", "S", "Mg", "S", "Cd", "S", "Cd", "S", "Mg", "S", "Cd", "S", "Mg", "S", "Mg", "S", "Cd", "S", "Mg", "S", "Mg", "S", "Mg", "S", "Mg", "S", "Mg", "S", "Mg", "S", "Mg", "S"], "positions_A": [[7.986, 11.287, 1.042], [0.012, 1.736, 2.948], [2.063, 3.045, 3.015], [2.113, 4.346, 1.059], [0.048, 11.417, 4.985], [0.017, 1.708, 7.021], [2.051, 3.026, 7.072], [2.008, 4.436, 5.057], [0.001, 5.703, 1.078], [0.012, 7.339, 3.093], [2.061, 8.682, 3.041], [2.107, 9.916, 1.038], [0.004, 5.875, 5.067], [0.014, 7.32, 6.951], [2.042, 8.597, 7.025], [2.109, 9.941, 5.053], [4.003, 11.302, 1.022], [3.985, 1.512, 2.99], [5.933, 3.014, 3.032], [5.868, 4.253, 0.949], [3.948, 11.409, 5.012], [3.982, 1.512, 7.015], [5.947, 2.981, 7.016], [5.987, 4.438, 5.042], [3.979, 5.738, 1.006], [3.989, 7.181, 2.988], [5.94, 8.643, 2.988], [5.887, 9.9, 1.004], [3.996, 5.857, 5.06], [3.984, 7.193, 7.032], [5.955, 8.555, 7.067], [5.888, 9.949, 5.05], [7.99, 11.363, 9.013], [0.017, 1.708, 11.017], [2.057, 3.03, 11.006], [2.113, 4.347, 9.03], [0.044, 11.421, 13.059], [0.002, 1.668, 15.127], [2.007, 2.997, 15.038], [2.002, 4.434, 13.046], [0.043, 5.811, 9.001], [0.015, 7.33, 11.118], [2.052, 8.674, 11.049], [2.096, 9.924, 9.018], [0.003, 5.871, 13.081], [0.013, 7.191, 15.029], [2.016, 8.481, 14.962], [2.101, 9.941, 13.07], [3.994, 11.353, 9.003], [3.983, 1.491, 11.013], [5.941, 2.984, 11.066], [5.883, 4.342, 9.034], [3.951, 11.408, 13.041], [3.987, 1.598, 14.969], [5.979, 2.985, 15.035], [5.991, 4.437, 13.063], [3.952, 5.813, 8.975], [3.982, 7.18, 11.007], [5.944, 8.63, 11.011], [5.895, 9.922, 9.02], [3.995, 5.857, 13.073], [3.989, 7.166, 15.025], [5.983, 8.443, 15.025], [5.895, 9.944, 13.083], [7.97, -0.051, 17.02], [7.987, 1.366, 19.142], [2.012, 2.714, 19.065], [2.013, 4.172, 17.035], [7.965, 11.145, 21.154], [7.929, 1.331, 23.187], [2.02, 2.758, 23.147], [2.0, 4.162, 21.031], [7.986, 5.616, 16.993], [7.922, 6.837, 19.105], [2.004, 8.283, 19.067], [2.007, 9.688, 16.937], [7.971, 5.507, 21.143], [-0.004, 6.879, 23.167], [2.002, 8.274, 23.149], [2.055, 9.704, 21.17], [4.014, -0.005, 16.978], [3.997, 1.307, 19.179], [5.977, 2.725, 19.092], [5.976, 4.153, 17.036], [4.007, -0.146, 21.137], [4.06, 1.26, 23.125], [5.974, 2.745, 23.158], [5.989, 4.094, 21.124], [3.999, 5.625, 16.999], [4.066, 6.828, 19.108], [5.988, 8.295, 19.082], [5.983, 9.629, 17.022], [4.013, 5.511, 21.15], [3.994, 6.865, 23.182], [5.983, 8.284, 23.151], [5.923, 9.645, 21.113], [7.972, -0.141, 25.231], [7.986, 1.375, 27.248], [2.01, 2.739, 27.271], [2.003, 4.147, 25.273], [7.97, 11.137, 29.258], [7.966, 1.346, 31.28], [2.042, 2.834, 31.457], [2.001, 4.147, 29.257], [7.971, 5.507, 25.205], [7.919, 6.822, 27.26], [2.005, 8.265, 27.267], [2.004, 9.656, 25.152], [7.975, 5.505, 29.314], [0.0, 7.025, 31.252], [2.011, 8.412, 31.404], [2.062, 9.715, 29.341], [4.015, -0.113, 25.255], [3.997, 1.32, 27.356], [5.977, 2.749, 27.247], [5.982, 4.085, 25.196], [4.0, -0.143, 29.318], [4.033, 1.175, 31.403], [5.96, 2.702, 31.298], [5.983, 4.088, 29.292], [4.011, 5.516, 25.224], [4.069, 6.808, 27.29], [5.986, 8.285, 27.259], [5.986, 9.593, 25.211], [4.005, 5.501, 29.347], [3.981, 6.92, 31.393], [5.967, 8.405, 31.365], [5.912, 9.664, 29.261]]}, "run_times": ["r²SCAN+rVV10 relaxation of a strained layer in VASP, 2 runs (32 atoms): 1,278 to 4,675 s each on 16 vCPUs (AMD EPYC, Intel Xeon).", "r²SCAN and HSE06 levels of a strained layer in VASP, 2 runs (32 atoms): 716 to 1,740 s each on 16 vCPUs (AMD EPYC).", "r²SCAN levels of a strained layer, without and with spin–orbit coupling, in VASP, 2 runs (32 atoms): 410 to 503 s each on 16 vCPUs (Intel Xeon).", "r²SCAN relaxation of the superlattice in VASP (128 atoms): 2,185 s on 60 vCPUs (Intel Xeon)."]}